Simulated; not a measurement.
{"subject": "Diffusion of one Cr adatom on Mg(0001)", "series": ["Adatoms on Mg(0001), in which the adatom changes", "Cr adatoms on metals' close-packed faces, in which the substrate's metal changes"], "substrate": "The cell has Mg₆₄ and one adatom, in 12.71 × 12.71 Å at 60°, and is 23.2 Å high. It was cut from the hcp crystal (a = 3.177 Å in r²SCAN+rVV10, and r²SCAN+rVV10's c/a of 1.618), with close-packed rows along x, and its lowest 32 atoms are held. The clean slab was relaxed in each semilocal method, also from one random shake, which found nothing lower by over 0.02 eV. No other reconstruction was tried, whatever the real face does.", "method": {"r²SCAN+rVV10": "Plane-wave PAW in the DFT code, with a cutoff of 510 eV (the middle of a smooth one), 3 × 3 k-points centred on Γ, Gaussian smearing of 0.15 eV extrapolated to zero, and a dipole correction. Spin is collinear, with a free moment. Each site and saddle is converged to 0.03 eV/Å on DFT's own forces, and each saddle's DFT curvature along its path is negative or nearly zero, unless a doubt says otherwise. Forces had an SCF tolerance of 1e-6 eV an atom, which is looser than the default. Each energy had the default, and the program's search for lower electronic states.", "PBEsol": "Converged in the same way at its own lattice constant (-0.0%), with a cutoff of 420 eV. r²SCAN+rVV10's points didn't give its barriers, so it had a search of its own, from those paths.", "RPBE": "Converged in the same way at its own lattice constant (+1.7%), with a cutoff of 420 eV. Its points began at r²SCAN+rVV10's, and it had no search of its own for other sites or paths.", "search": "The learned potential PET-OMat-S v1.0.0, corrected to this case's 17 r²SCAN+rVV10 points, proposed the structures. From 6 unlike places it found 4 sites and traced 2 paths between sites, and 6 exchanges with one surface atom, of which DFT followed the lowest if it came within about 0.6 eV of the hops. Every energy here is DFT's, but which sites a saddle joins, and the stability of each point in other directions, rest on that corrected potential. An exchange that DFT didn't follow can still end far below the adatom's lowest site.", "left_out": "The energies have no zero-point or thermal part, and no spin–orbit coupling. The cell is neutral, and the surface has no defects but those named."}, "known_errors": ["Against 87 measured barriers on flat faces, mostly of metals, r²SCAN+rVV10's median error is 26% (0.08 eV), more often too high than too low, which misses our mark of 20%. Between cases that share an adatom or a substrate and differ by over 0.1 eV, it has the right order in 169 of 186 pairs, with a mean error of 47% of the mean difference. The measurements have errors too, and those of different laboratories sometimes differ severalfold. On the 67 that all three have, the median errors are 25% in r²SCAN+rVV10, 26% in PBEsol and 19% in RPBE.", "Against 26 measured adsorption energies of metal atoms, nearly all on metals, r²SCAN+rVV10's median error is 26% (0.53 eV; always guessing the measured median gives 15%), and it binds too strongly in 21. That misses our mark of 10%.", "A harder search from other starts, begun on another potential, was made for 24 random cases of this sort. It changed none of 31 barriers by over 0.03 eV, and 2 more had a value in only one of the searches. Rearranged structures are only met by chance, and it met one over 0.1 eV below the usual search's lowest in 1 of those cases. In one its lowest site was 1.6 eV (20%) higher.", "In 15 random cases on flat metals, two more layers with a finer k-mesh and more vacuum changed barriers by a mean of 0.01 eV (2% of their mean size) and at most 0.03 eV, and adsorption energies by a mean of 0.04 eV (1% or less of their mean size) and at most 0.14 eV. In 1 case the larger cell gave no barrier. In one more the two cells' lowest sites were unlike structures, 2.8 eV apart.", "In 11 random cases on flat metals, a wider cell changed barriers by a mean of 0.01 eV (3% of their mean size) and at most 0.07 eV, and adsorption energies by a mean of 0.04 eV (1% of their mean size) and at most 0.11 eV. In one more the two cells' lowest sites were unlike structures, 1.1 eV apart."], "meanings": "An adsorption energy is from the clean slab and the free atom, and is negative where the atom binds. A barrier for hopping is the highest saddle on the lowest route that was found from the adatom's lowest site to a copy of it, less that site's energy. A structure counts as rearranged, and not as a site, if an atom of the slab has left its place, or if the adatom lies over 2 Å below where it would touch the slab from above (by covalent radii).", "energies_eV": {"barrier for hopping, in the easiest direction": {"r²SCAN+rVV10": 0.003, "PBEsol": 0.013, "RPBE": 0.001}, "adsorption energy": {"r²SCAN+rVV10": -1.595, "PBEsol": -1.73, "RPBE": -1.367}}, "agreement_between_methods": ["The barrier for hopping spans 0.012 eV among these 3 methods.", "The adsorption energy spans 0.363 eV among these 3 methods, or 23% of their mean size.", "They agree on the sign of each energy that more than one of them gives."], "rates_per_second": {"about": "At 25, 100, 250 and 400 °C, for crossing one copy of that saddle from the site that its barrier counts from, by transition-state theory with no tunnelling or recrossing. Every method takes r²SCAN+rVV10's prefactors, which treat the adatom alone, on a held slab, as a quantum harmonic oscillator. The prefactors haven't been checked against measurements, and an error of 0.1 eV in a barrier changes a rate 49-fold at 25 °C and 5.6-fold at 400 °C.", "hopping, in the easiest direction": {"prefactor": "1.5e12, 1.5e12, 1.5e12, 1.5e12 (from vibrations of 1.7, 2.1 and 3.8 THz at the site, and 2.4 and 3.9 THz across the saddle)", "note": "The barrier is under 3 kT from 25 °C in r²SCAN+rVV10, PBEsol and RPBE. The motion is then no longer by separate hops, and the rate is only a scale.", "r²SCAN+rVV10": "1.4e12, 1.4e12, 1.4e12, 1.5e12", "PBEsol": "9.2e11, 1.0e12, 1.1e12, 1.2e12", "RPBE": "1.5e12, 1.5e12, 1.5e12, 1.5e12", "fastest_over_slowest": "1.6, 1.5, 1.3, 1.2"}}, "routes_in_r²SCAN+rVV10": {"barrier for hopping, in the easiest direction": "Routes of this height span the whole plane. On the corrected potential one of them has 4 moves, of 1.0, 0.9, 0.9 and 0.9 Å, and advances by (3.2, 0.0) Å."}, "sites_and_saddles_in_r²SCAN+rVV10": {"lowest site": {"place": "an fcc hollow (above no atom of the second layer)", "nearest_neighbours_A": "1 Mg at 2.81, 1 Mg at 2.84, 1 Mg at 2.90", "height_over_the_clean_slab's_outermost_atom_A": 2.0, "most_displaced_atom_of_the_slab": "Mg, by 0.19 Å", "adatom's_Hirshfeld_moment_muB": 4.88, "cell's_moment_muB": 4.68, "change_in_the_work_function_eV": -0.3, "atoms_around_the_adatom_A": "Cr 0.00 0.00 0.00; Mg 1.49 0.98 -2.17; Mg -0.17 -1.87 -2.13; Mg -1.78 0.95 -2.08; Mg 2.99 -1.79 -1.94; Mg -0.16 3.68 -1.96"}, "saddle of the hop": {"energy_over_the_lowest_site_eV": 0.003, "place": "0.4 Å from a bridge", "nearest_neighbours_A": "2 Mg at 2.79, 1 Mg at 3.01", "height_over_the_clean_slab's_outermost_atom_A": 1.99, "most_displaced_atom_of_the_slab": "Mg, by 0.21 Å", "adatom's_Hirshfeld_moment_muB": 4.86, "cell's_moment_muB": 4.7, "change_in_the_work_function_eV": -0.3, "adatom's_rough_share_of_the_motion_along_the_path": 0.84, "atoms_around_the_adatom_A": "Cr 0.00 0.00 0.00; Mg -1.68 -0.46 -2.18; Mg 1.69 -0.46 -2.18; Mg 0.00 2.28 -1.97; Mg 0.00 -3.11 -1.91; Mg -3.18 2.30 -1.98; Mg 3.19 2.30 -1.98"}}, "in_the_other_searches": {"PBEsol": {"lowest site": {"place": "a bridge", "nearest_neighbours_A": "2 Mg at 2.74, 1 Mg at 3.16, 1 Mg at 3.18", "size_of_the_adatom's_moment_muB": 4.7}, "saddle of the easiest hop": {"place": "0.3 Å from an hcp hollow (above an atom of the second layer)", "nearest_neighbours_A": "2 Mg at 2.78, 1 Mg at 2.89", "size_of_the_adatom's_moment_muB": 4.73}}}, "clean_surface": {"work_function_eV": {"r²SCAN+rVV10": 3.96, "PBEsol": 3.86, "RPBE": 3.73}}, "free_atom": {"moment_muB": {"r²SCAN+rVV10": 6.0, "PBEsol": 6.0, "RPBE": 6.0}}, "run_times": ["r²SCAN+rVV10 relaxation of a bulk metal in the DFT code (2 atoms): 15 s on 8 vCPUs (AMD EPYC).", "r²SCAN+rVV10 relaxation of a clean slab (64 atoms): 142 s on 16 vCPUs (AMD EPYC).", "search for sites and paths on the learned potential PET-OMat-S v1.0.0 (65 atoms): 118 s on 8 vCPUs (Intel Xeon).", "r²SCAN+rVV10 single points that steer the search in the DFT code, 4 runs (65 atoms): 13 to 17 s each on one H100.", "search for sites and paths on the learned potential PET-OMat-S v1.0.0, corrected to the DFT points so far, 7 runs (65 atoms): 82 to 272 s each on 8 vCPUs (AMD EPYC, Intel Xeon).", "r²SCAN+rVV10 points that settle a minimum, and its search for lower states, in the DFT code, 4 runs (65 atoms): 30 to 36 s each on one H100.", "r²SCAN+rVV10 points that settle a saddle, and its search for lower states, in the DFT code, 2 runs (65 atoms): 41 to 46 s each on one H100.", "r²SCAN+rVV10 single point of a clean slab, with the search for lower states, in the DFT code (64 atoms): 244 s on 16 vCPUs (AMD EPYC).", "r²SCAN+rVV10 states of a free atom in the DFT code (1 atoms): 31 s on 8 vCPUs (AMD EPYC).", "r²SCAN+rVV10 single points for the adatom's vibrations in the DFT code, 2 runs (65 atoms): 31 to 33 s each on one H100.", "PBEsol relaxation of a bulk metal in the DFT code (2 atoms): 7 s on 8 vCPUs (AMD EPYC).", "PBEsol relaxation of a clean slab, 2 runs (64 atoms): 26 to 138 s each on 16 vCPUs (AMD EPYC, Intel Xeon).", "PBEsol single point of a clean slab, with the search for lower states, in the DFT code (64 atoms): 162 s on 16 vCPUs (Intel Xeon).", "PBEsol states of a free atom in the DFT code (1 atoms): 10 s on 8 vCPUs (AMD EPYC).", "PBEsol points that settle a saddle, and its search for lower states, in the DFT code, 2 runs (65 atoms): 28 to 29 s each on one H100.", "PBEsol points that settle a minimum, and its search for lower states, in the DFT code, 3 runs (65 atoms): 22 to 30 s each on one H100.", "PBEsol single points that steer the search in the DFT code, 2 runs (65 atoms): 10 to 14 s each on one H100.", "RPBE relaxation of a bulk metal in the DFT code (2 atoms): 7 s on 8 vCPUs (AMD EPYC).", "RPBE relaxation of a clean slab, 2 runs (64 atoms): 17 to 274 s each on 16 vCPUs (AMD EPYC, Intel Xeon).", "RPBE single point of a clean slab, with the search for lower states, in the DFT code (64 atoms): 136 s on 16 vCPUs (AMD EPYC).", "RPBE states of a free atom in the DFT code (1 atoms): 10 s on 8 vCPUs (AMD EPYC).", "RPBE points that settle a saddle, and its search for lower states, in the DFT code, 2 runs (65 atoms): 25 to 31 s each on one H100.", "RPBE points that settle a minimum, and its search for lower states, in the DFT code, 3 runs (65 atoms): 26 to 32 s each on one H100."]}